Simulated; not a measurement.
{"formula": "BiVO4", "space_group": "I4_1/a", "property": "the electronic and static permittivities, Born charges and optical vibrations at Γ", "method": {"name": "the dielectric response, starting from the crystal as relaxed in PBE+D3", "program": "our DFT code", "run_in": "PBE+D3", "as_run": ["Our DFT code calculated the response to a field and the vibrations at Γ by perturbation theory in PBE+D3, for the relaxed crystal."], "by_quantity": ["birefringence: PBE+D3, of the electrons alone, at long wavelengths; in size", "refractive index: PBE+D3, of the electrons alone, at long wavelengths"], "in_general": "Perturbation theory gives the electronic permittivity and, except in most magnets, the Born charges. Where it can't take the ground state's functional, another stands in. Harmonic vibrations give the ions' part. Against measurements, r²SCAN's electronic permittivity was typically 5% off (HSE06's 2%), at worst 31% high or 66% low, and the top frequency 3%. Across 120 crystals, r²SCAN's static permittivity was typically 4% off below 20, and 21% above. Our DFT code gives the electrons' response and force constants. A repeat uses VASP. Our own scripts take slopes where runs give only forces or Berry phases, impose symmetry and sum rules, find the modes, and apply Gonze and Lee's formulas."}, "notes": ["Our DFT code calculated the response to a field and the vibrations at Γ by perturbation theory in PBE+D3, for the relaxed crystal."], "structure": {"origin_choice": 2, "cell": {"a": 5.134, "c": 11.67}, "sites": [["Bi", "4a", 0, 0.25, 0.125], ["V", "4b", 0, 0.25, 0.625], ["O", "16f", 0.1394, -0.0006, 0.2962]], "relaxed_in": "PBE+D3", "starting_structure": "a calculated one from the Materials Project"}, "values": {"electronic_permittivity": 7.03, "static_permittivity": 55.9, "refractive_index": 2.652, "birefringence": 0.219, "lowest_optical_vibration_at_Γ_in_cm⁻¹": 67, "highest_vibration_at_Γ_without_the_longitudinal_shift_in_cm⁻¹": 802, "highest_vibration_at_Γ_with_the_longitudinal_shift_in_cm⁻¹": 859}, "notes_on_the_results": {"notes": ["Electronic permittivity ε∞, with the ions held: 7.41 in the plane of a and b and 6.27 along c, with a mean of 7.03. Well below the gap and above the vibrations, the mean gives a refractive index of 2.652, and the birefringence is 0.219, with the lower index for a field along c.", "Born charges in e, as means over directions: Bi +5.81, V +4.99 (principal values +3.90, +5.54 and +5.54), O −2.70 (principal values −5.02, −2.17 and −0.91).", "Static permittivity, with the ions free and the cell held: 52.8 in the plane of a and b and 61.9 along c, with a mean of 55.9. Of the 48.8 that the ions add to the mean, 26.1 comes from the vibration at 115 cm⁻¹ (kinetic energy 49% O, 31% Bi and 20% V) and 17.3 from that at 77 cm⁻¹ (35% Bi, 34% O and 31% V). The polar vibrations' mean frequency, weighted by what each adds and taken over inverse squares, is 99 cm⁻¹.", "Optical vibrations at Γ, without the longitudinal shift, run from 67 to 802 cm⁻¹, and number 33. The lowest one's kinetic energy is 94% Bi, and the highest one's 100% O. With the field that a long polar wave brings, the highest frequency in any direction is 859 cm⁻¹, and that vibration's kinetic energy is 68% O and 32% V."]}, "run_times": {"this_calculation": ["Our DFT code, PBE+D3 DFPT Γ-point phonons, permittivity and Born charges with their ground state (12 atoms, 128 k-points, 128-point k-mesh for the field's response in a reduced basis): 74 s on 16 vCPUs (AMD EPYC)."]}}